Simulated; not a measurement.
{"material": "amorphous SiO₂/largely crystalline HfO₂ with an oxide layer of 75% Ti and 25% C", "family": "dipole layers between amorphous silica and largely crystalline hafnia", "design": {"dopant": "Ti", "codopant": "C", "share": 25}, "added_cations_1e14_per_cm2": {"C": 1.81, "Ti": 5.44}, "method": "Learned potentials made this structure. NEP89 quenched the two films, and PET-MAD relaxed them, and then, with every mass set to 25 u, melted the middle of the stack at 5000 K, held it at 3200 K for 4.5 ps, cooled it to 1400 K in 9 ps and then to 100 K, and relaxed it. r²SCAN at 500 eV (PAW, Γ point, dipole correction) then relaxed it for up to 12 steps, towards 0.12 eV/Å. Atoms tagged 0 stayed where the potentials put them, and those tagged 2 moved as one body. The undoped stacks' and crystalline oxides' values were calculated beforehand in the DFT code, with the same PAW files. A threshold shift is the vacuum step of a blank, which is the same stack with a layer of HfO₂, less this stack's. In trials with C alone, no chain of bonds joined the silica to the hafnia in 12 of 16 cells. The shift of such a cell is that of two separate faces with the oxide between them, and not of a bonded gate stack. About half of the carbon was free CO₂.", "check_against_measurements": "This method missed its check: for six elements, differences between mean shifts were 0.32 V off, where 0.25 was allowed and predicting no change gives 0.44. That supports a large change's direction, and not its size. The other quantities are unchecked. No measured shift was compared for C. Measured with Ti alone, in other stacks: about +0.25 V for 1 nm of its oxide (Maeng et al., Applied Physics Letters 96, 082905, 2010).", "limits": "There is no silicon channel, gate metal or fixed charge, and the layer was put at the interface by hand. The potentials have no explicit long-range electrostatics. PET-MAD's energies favour large dipoles more than r²SCAN's do, so it probably exaggerates differences between layers. The slab's free faces can set its gap. The melt's height is fixed by an assumed volume for each oxide, which the added thickness mostly repeats.", "note": "This is one small glass. Its step scatters from glass to glass by 0.6 to 1.2 V, depending on the layer, so only the mean of many is a prediction. A state's shares are as the DFT code divides it among the atoms, and another division would give other shares.", "zero_of_the_shifts": "The blank only adds HfO₂ to HfO₂, which should shift nothing, yet its vacuum step lies 0.26 ± 0.05 V from that of the stack with no layer, for an unknown cause. So the zero of these shifts is unsure by about that much, and those from the blank were mostly more negative than the measured ones. This layer's mean shift is negative from the blank and positive from the stack with no layer, so the calculation doesn't show which way it moves a threshold.", "threshold_shift_of_all_cells_V": {"mean": -0.143, "standard_error": 0.059, "cells": 124, "mean_from_the_stack_with_no_layer": 0.131}, "r2SCAN": {"vacuum_step_hafnia_less_silica_eV": -0.847, "slab_gap_eV": 2.778, "highest_filled_state_shares": {"O": 0.94, "Si": 0.0, "Hf": 0.06, "C": 0.0, "Ti": 0.0}, "lowest_empty_state_shares": {"O": 0.19, "Si": 0.01, "Hf": 0.02, "C": 0.0, "Ti": 0.78}, "threshold_shift_V": 0.393, "largest_force_left_eV_per_angstrom": 0.069, "dopants": {"C": {"effective_coordination_number": 2.5, "oxygen_bond_angstrom": 1.222, "share_of_its_oxygens_on_Si": 0.0, "share_of_its_oxygens_on_Hf": 0.6}, "Ti": {"effective_coordination_number": 4.37, "oxygen_bond_angstrom": 1.871, "share_of_its_oxygens_on_Si": 0.5, "share_of_its_oxygens_on_Hf": 0.54}}, "Si_O_Si_bridges": 41, "oxygens_on_one_Si": 14, "O_O_bonds": 0}, "structure_from_the_learned_potentials": {"cell_angstrom": [10.5, 10.5, 30.0], "elements": "O O Si Si Si O O O Si O O Si O O Si O Si O Si Si O O O O O Si O Si O O O O Si O Si Si O O Si O O O O Si O O O O O O Si O O Si O O O O O O Si O Si O Si Si O O O Si Si O O O O O O O Hf O O Hf O Hf O Hf Hf O Hf O Hf Hf O O Hf O O O Hf O O O O O O Hf O O Hf O O Hf O O Hf O Hf O Hf O Hf Hf Hf O Hf O Hf O O O Hf O O O O O O O O O Hf O O Hf O C Ti O Ti O O O O O O Ti O O O O O Ti Ti C Ti O O O", "tags": "111000111001100110111010000111100000001000100111101011110011111010111000221111211121221112211211222122211221112111112111122122111212121122111112111111111111111111111111", "positions_angstrom": [[5.359, 9.214, 10.938], [9.401, 0.422, 11.093], [0.527, 5.922, 11.165], [5.177, 0.056, 7.164], [10.236, 8.836, 7.55], [8.065, 0.122, 8.863], [8.506, 1.204, 13.395], [1.744, 10.083, 10.791], [8.182, 1.307, 11.795], [1.141, 4.42, 7.943], [4.697, 5.555, 5.983], [2.014, 2.174, 13.32], [4.78, 3.679, 19.958], [2.021, 5.082, 5.578], [1.091, 3.98, 6.377], [4.451, 7.585, 12.662], [6.198, 3.083, 17.381], [6.965, 6.523, 7.126], [9.01, 9.895, 9.941], [4.803, 5.086, 9.761], [1.099, 6.371, 9.704], [5.476, 10.496, 8.727], [8.035, 6.623, 9.531], [4.266, 1.364, 6.765], [8.49, 2.088, 7.134], [3.159, 6.142, 6.109], [2.283, 10.496, 5.793], [5.376, 0.22, 10.335], [0.209, 4.365, 11.03], [1.179, 2.072, 10.41], [4.937, 6.676, 10.146], [9.384, 10.019, 6.754], [2.674, 8.983, 6.307], [4.204, 9.258, 6.884], [2.622, 1.268, 6.777], [8.585, 3.684, 6.79], [8.774, 4.814, 7.971], [2.877, 6.382, 7.696], [2.295, 0.932, 9.979], [6.706, 0.15, 6.557], [2.934, 7.616, 5.425], [1.292, 8.655, 7.138], [5.355, 1.918, 18.083], [8.154, 0.487, 7.285], [1.854, 2.555, 6.198], [8.215, 8.822, 10.804], [3.215, 4.717, 9.616], [4.839, 9.322, 17.42], [5.29, 4.206, 11.035], [9.471, 7.399, 7.357], [5.355, 1.723, 15.014], [7.084, 4.106, 6.199], [6.878, 7.041, 11.844], [10.492, 2.813, 11.27], [8.848, 2.726, 11.245], [4.146, 5.241, 13.666], [10.009, 3.853, 5.944], [5.543, 4.683, 8.347], [2.131, 8.568, 13.078], [9.652, 6.71, 11.589], [8.235, 7.24, 10.991], [5.278, 2.351, 13.523], [1.688, 9.978, 12.424], [2.164, 1.002, 8.337], [5.408, 7.648, 11.385], [2.068, 5.464, 8.759], [1.57, 2.082, 14.876], [3.904, 1.023, 10.42], [9.543, 0.187, 19.176], [8.352, 6.4, 7.989], [6.032, 5.204, 6.873], [10.206, 9.215, 9.13], [9.27, 3.301, 22.93], [1.764, 10.162, 22.312], [9.972, 1.91, 21.067], [2.72, 8.31, 20.707], [7.733, 3.016, 17.93], [2.846, 3.298, 12.583], [3.206, 8.562, 22.76], [7.708, 3.972, 20.882], [5.786, 7.525, 15.744], [1.307, 8.846, 15.033], [9.848, 8.646, 24.575], [5.822, 3.631, 21.772], [1.795, 1.567, 24.237], [2.976, 1.525, 22.574], [8.415, 2.457, 19.741], [4.987, 5.76, 21.645], [6.478, 6.418, 17.247], [4.024, 3.344, 22.726], [8.581, 1.383, 22.726], [0.398, 0.112, 20.684], [10.447, 8.548, 20.288], [6.705, 4.718, 23.471], [5.893, 10.464, 21.611], [2.444, 5.072, 20.722], [9.661, 6.996, 22.689], [7.107, 7.708, 24.502], [5.832, 6.582, 23.55], [5.092, 9.297, 20.009], [9.775, 10.137, 22.435], [1.399, 3.518, 22.437], [1.876, 8.613, 24.39], [6.662, 2.114, 22.733], [4.546, 1.391, 21.003], [0.521, 6.888, 24.15], [1.618, 6.777, 22.452], [1.964, 1.569, 20.644], [5.99, 7.488, 20.523], [2.086, 6.608, 18.825], [1.787, 4.993, 24.46], [3.764, 1.882, 19.247], [2.432, 3.378, 18.814], [5.627, 4.602, 17.669], [9.458, 4.037, 16.945], [10.32, 5.225, 20.795], [8.614, 5.205, 22.691], [3.14, 9.834, 15.316], [0.979, 3.539, 20.325], [2.626, 0.748, 12.862], [1.016, 6.826, 20.512], [2.918, 5.138, 22.751], [0.406, 3.35, 24.131], [7.374, 1.059, 20.592], [8.277, 8.505, 23.097], [9.79, 1.385, 24.418], [3.439, 8.587, 18.713], [10.107, 3.327, 18.791], [7.298, 7.276, 18.893], [7.274, 10.298, 23.094], [3.705, 5.069, 18.952], [9.811, 5.176, 24.471], [8.062, 5.45, 16.682], [5.291, 8.353, 22.313], [7.334, 6.775, 22.06], [2.137, 8.321, 17.086], [3.836, 6.729, 23.812], [4.202, 10.486, 22.998], [5.845, 0.167, 15.03], [7.112, 4.785, 13.612], [8.737, 8.844, 19.179], [7.593, 8.918, 20.878], [0.389, 10.143, 13.442], [0.582, 10.235, 24.024], [2.154, 6.917, 14.975], [8.229, 4.884, 13.885], [2.448, 0.793, 16.249], [2.758, 0.422, 18.11], [10.117, 1.304, 14.5], [10.035, 7.978, 15.685], [0.633, 0.123, 15.916], [6.329, 2.759, 15.806], [1.712, 6.078, 12.236], [0.508, 5.168, 16.751], [4.741, 6.904, 18.88], [1.864, 6.362, 16.84], [8.453, 8.899, 16.996], [0.411, 2.351, 12.825], [9.353, 4.973, 14.163], [9.97, 7.609, 17.888], [6.671, 0.977, 11.135], [3.007, 6.673, 13.33], [4.595, 3.822, 12.7], [9.483, 8.153, 16.824], [4.999, 9.186, 15.715], [3.905, 1.799, 15.776], [3.291, 5.37, 16.99], [9.519, 2.5, 15.66]]}, "structure_after_r2SCAN": {"cell_angstrom": [10.5, 10.5, 30.0], "elements": "O O Si Si Si O O O Si O O Si O O Si O Si O Si Si O O O O O Si O Si O O O O Si O Si Si O O Si O O O O Si O O O O O O Si O O Si O O O O O O Si O Si O Si Si O O O Si Si O O O O O O O Hf O O Hf O Hf O Hf Hf O Hf O Hf Hf O O Hf O O O Hf O O O O O O Hf O O Hf O O Hf O O Hf O Hf O Hf O Hf Hf Hf O Hf O Hf O O O Hf O O O O O O O O O Hf O O Hf O C Ti O Ti O O O O O O Ti O O O O O Ti Ti C Ti O O O", "tags": "111000111001100110111010000111100000001000100111101011110011111010111000221111211121221112211211222122211221112111112111122122111212121122111112111111111111111111111111", "positions_angstrom": [[5.318, 9.248, 10.944], [9.364, 0.461, 11.078], [0.476, 5.968, 11.114], [5.177, 0.056, 7.164], [10.236, 8.836, 7.55], [8.065, 0.122, 8.863], [8.379, 1.326, 13.315], [1.695, 10.145, 10.786], [8.121, 1.372, 11.707], [1.141, 4.42, 7.943], [4.697, 5.555, 5.983], [1.863, 2.303, 13.275], [4.369, 3.858, 19.895], [2.021, 5.082, 5.578], [1.091, 3.98, 6.377], [4.315, 7.541, 12.53], [5.81, 3.276, 17.319], [6.965, 6.523, 7.126], [9.01, 9.904, 9.94], [4.792, 5.123, 9.743], [1.1, 6.41, 9.674], [5.476, 10.496, 8.727], [8.018, 6.642, 9.522], [4.266, 1.364, 6.765], [8.49, 2.088, 7.134], [3.159, 6.142, 6.109], [2.283, 10.496, 5.793], [5.333, 0.246, 10.323], [0.137, 4.422, 10.93], [1.132, 2.124, 10.351], [4.94, 6.727, 10.038], [9.384, 10.019, 6.754], [2.674, 8.983, 6.307], [4.204, 9.258, 6.884], [2.622, 1.268, 6.777], [8.585, 3.684, 6.79], [8.774, 4.814, 7.971], [2.877, 6.382, 7.696], [2.264, 0.976, 9.973], [6.706, 0.15, 6.557], [2.934, 7.616, 5.425], [1.292, 8.655, 7.138], [4.95, 2.122, 18.014], [8.154, 0.487, 7.285], [1.854, 2.555, 6.198], [8.19, 8.851, 10.799], [3.206, 4.727, 9.62], [4.557, 9.435, 17.385], [5.237, 4.305, 11.069], [9.471, 7.399, 7.357], [5.109, 1.842, 14.959], [7.084, 4.106, 6.199], [6.818, 7.077, 11.816], [10.416, 2.871, 11.164], [8.776, 2.766, 11.092], [3.961, 5.305, 13.758], [10.009, 3.853, 5.944], [5.543, 4.683, 8.347], [2.056, 8.676, 13.08], [9.616, 6.758, 11.568], [8.189, 7.272, 10.979], [5.092, 2.396, 13.438], [1.606, 10.078, 12.417], [2.164, 1.002, 8.337], [5.347, 7.667, 11.322], [2.068, 5.464, 8.759], [1.343, 2.225, 14.814], [3.87, 1.055, 10.407], [9.074, 0.39, 19.128], [8.352, 6.4, 7.989], [6.032, 5.204, 6.873], [10.206, 9.215, 9.13], [8.831, 3.477, 22.861], [1.325, 10.338, 22.242], [9.553, 2.086, 21.013], [2.286, 8.488, 20.626], [7.345, 3.185, 17.867], [2.715, 3.422, 12.549], [2.768, 8.738, 22.691], [7.284, 4.115, 20.811], [5.425, 7.649, 15.634], [1.073, 8.948, 14.982], [9.41, 8.821, 24.506], [5.402, 3.783, 21.72], [1.356, 1.743, 24.167], [2.537, 1.701, 22.504], [8.007, 2.593, 19.669], [4.557, 5.936, 21.574], [6.134, 6.579, 17.164], [3.585, 3.52, 22.657], [8.142, 1.558, 22.657], [-0.034, 0.282, 20.628], [10.012, 8.735, 20.223], [6.266, 4.894, 23.402], [5.454, 10.644, 21.565], [2.016, 5.258, 20.652], [9.222, 7.171, 22.62], [6.668, 7.884, 24.432], [5.393, 6.758, 23.481], [4.657, 9.49, 19.95], [9.336, 10.312, 22.366], [0.961, 3.693, 22.368], [1.437, 8.789, 24.321], [6.222, 2.283, 22.708], [4.131, 1.6, 20.968], [0.082, 7.064, 24.081], [1.179, 6.953, 22.382], [1.542, 1.727, 20.566], [5.572, 7.67, 20.458], [1.67, 6.753, 18.741], [1.348, 5.168, 24.39], [3.374, 2.069, 19.206], [2.033, 3.538, 18.765], [5.258, 4.794, 17.609], [9.076, 4.16, 16.881], [9.906, 5.408, 20.708], [8.176, 5.381, 22.622], [2.885, 9.975, 15.282], [0.561, 3.714, 20.258], [2.5, 0.88, 12.845], [0.599, 7.006, 20.422], [2.479, 5.314, 22.682], [-0.032, 3.526, 24.062], [6.928, 1.252, 20.556], [7.838, 8.681, 23.027], [9.352, 1.561, 24.349], [3.066, 8.792, 18.644], [9.71, 3.48, 18.725], [6.901, 7.44, 18.828], [6.835, 10.474, 23.025], [3.302, 5.253, 18.907], [9.372, 5.352, 24.402], [7.696, 5.6, 16.59], [4.852, 8.529, 22.244], [6.896, 6.959, 21.991], [1.808, 8.465, 16.999], [3.398, 6.904, 23.742], [3.764, 10.662, 22.929], [5.636, 0.308, 15.04], [6.741, 4.694, 13.466], [8.316, 9.024, 19.099], [7.162, 9.103, 20.799], [0.278, 10.251, 13.392], [0.144, 10.411, 23.955], [1.856, 7.012, 14.923], [7.861, 4.841, 13.715], [2.183, 0.936, 16.189], [2.466, 0.538, 18.055], [9.944, 1.45, 14.449], [9.745, 8.168, 15.635], [0.39, 0.274, 15.862], [6.001, 2.95, 15.748], [1.629, 6.115, 12.221], [0.104, 5.315, 16.664], [4.329, 7.083, 18.834], [1.481, 6.483, 16.773], [8.09, 9.039, 16.902], [0.277, 2.454, 12.737], [8.986, 4.984, 13.964], [9.619, 7.795, 17.838], [6.617, 1.025, 11.086], [2.874, 6.742, 13.344], [4.468, 3.938, 12.71], [9.152, 8.325, 16.758], [4.73, 9.337, 15.682], [3.64, 1.927, 15.665], [2.89, 5.472, 16.938], [9.285, 2.64, 15.589]]}, "run_times": ["melt and quench of 2 cells with the learned potential PET-MAD, 64 runs (168 atoms): 2,254 to 6,858 s each on 4 vCPUs (AMD EPYC, Intel Xeon).", "r²SCAN relaxation, 124 runs (168 atoms): 97 to 1,110 s each on 16 vCPUs (AMD EPYC, Intel Xeon).", "HSE06 single point, 4 runs (168 atoms): 434 to 783 s each on 16 vCPUs (AMD EPYC, Intel Xeon)."]}